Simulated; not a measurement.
{"formula": "BeZnSn2As4", "space_group": "I-4", "property": "point defect", "of": {"defect": "C on As's site"}, "method": {"name": "r²SCAN supercell at one k-point, searched from several starting structures in PBEsol, corrected for its size, and set against HSE06's band edges", "program": "VASP 6.6.1, with our DFT code for the band edges and the permittivity, and pydefect 0.10.1 for the correction", "known_error": "Twenty-four acceptors' levels were 0.26 eV from measured ones on average, and mostly too deep; formation energies were 0.5 eV off for Schottky and Frenkel pairs, nearly all in halides, and a like calculation of neutral oxygen vacancies was 0.8 eV off."}, "notes": ["Charges from +1 to −1 were calculated, in a supercell of 48 atoms whose images lie 10.7 Å apart. There, at one mean-value k-point, away from Γ, VASP relaxed seven defect structures with PBEsol, and then, with r²SCAN, the best at each charge that the defect held. A relaxation stops, often at its first step in the second functional, once it is predicted to gain under 4 meV more in the first or 8 meV in the second, and that gain is counted. One that runs out of steps may have up to 50 meV left. The size correction (after Kumagai and Oba) uses a static permittivity of 14.3 to 14.4 by axis.", "Only the nearest neighbours are listed, so longer bonds may be left out.", "The remaining notes are on the crystal's structure and ground state.", "With spin–orbit coupling a gap in r²SCAN is usually too narrow, so it needn't be nearer the real one than the gap without."], "values": {"host_band_gap_eV": 1.15, "stable_charges": [0, -1], "transition_levels": [{"charges": "0/-1", "above_valence_band_eV": 0.03, "below_conduction_band_eV": 1.12, "kind": "shallow acceptor"}], "formation_energy_with_fermi_level_at_valence_band_top_eV": {"0": 2.93, "-1": 2.96}, "formation_energy_with_fermi_level_in_mid_gap_eV": 2.38, "growth_for_these_energies": {"favours_the_defect": "most", "chemical_potentials_from_elements_at_0_K_eV": {"C": 0.0, "As": -0.29}, "in_equilibrium_with": ["the phases into which the crystal would decompose, in its place", "elemental C", "elemental Sn", "solid BeSnAs₂ from the Materials Project", "solid Be₂C from the Materials Project"]}}, "structure": {"cell": {"a": 5.73, "c": 11.554}, "sites": [["Be", "2a", 0, 0, 0], ["Zn", "2c", 0, 0.5, 0.25], ["Sn", "2b", 0, 0, 0.5], ["Sn", "2d", 0, 0.5, 0.75], ["As", "8g", 0.2119, 0.2362, 0.1197]], "relaxed_in": "r²SCAN", "starting_structure": "a calculated one from the Open Quantum Materials Database"}, "ground_state": {"method": "r²SCAN", "program": "our DFT code", "energy_above_hull_meV_per_atom": 5, "magnetic_order": "none"}, "notes_on_the_results": {"notes": ["Aligned by the mean electrostatic potential, HSE06's valence-band top lies 0.19 eV below r²SCAN's, and its conduction-band bottom 0.17 eV above r²SCAN's, whose gap is 0.79 eV with the supercell's settings. These values leave out spin–orbit coupling, which narrows the ground state's gap by 0.11 eV. Unless it is said below, a deep level stays put while those edges move, so its depth changes by that edge's shift.", "The level (0/−1) is shallow: no deeper state of its hole was found by a search that began in PBEsol, and a hydrogen-like model with a calculated band mass of 0.39 free-electron masses binds it by roughly 0.026 eV.", "At a charge of −1, it has 1 Be at 1.82 Å, 1 Zn at 2.06 Å and 2 Sn at 2.21 Å, where As had 1 Be at 2.28 Å, 1 Zn at 2.45 Å and 2 Sn at 2.62 Å.", "These energies put the crystal 5 meV per atom above its competing phases of other formulas, which is within the functional's error, so it is taken as level with them, which narrows the chemical potentials' range or fixes them.", "The remaining notes are on the crystal's structure and ground state.", "At its size, the gap in r²SCAN is typically 20 to 40% too narrow, by our tests, and can be under half the real one."]}, "run_times": {"this_property": ["Our DFT code, r²SCAN single point (8 atoms, 4×4×4 k-mesh): 10 s on 4 vCPUs (Intel Xeon Platinum 8488C).", "Our DFT code, HSE06 single point with band energies (8 atoms, 75 k-points, bands at 2 k-points): 56 s on 16 vCPUs (AMD EPYC).", "Our DFT code, r²SCAN single point with band energies (8 atoms, 5×5×5 k-mesh, bands at 4 k-points): 11 s on 4 vCPUs (Intel Xeon Platinum 8488C).", "Our DFT code, r²SCAN DFPT Γ-point phonons, permittivity and Born charges with their ground state (8 atoms, 200 k-points, further k-points of its own for the field's response): 5.3 min on 4 vCPUs (Intel Xeon 6975P-C).", "pydefect, finite-size charge corrections, 6 runs: 2 to 3 s each on 4 vCPUs (Intel Xeon), summing to 14 s.", "Its runs, timed or not, include those on the perfect crystal, and any on an element, but not those behind its hull of competing phases."]}}